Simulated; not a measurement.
{"formula": "Ag4AsSe3", "space_group": "Cc", "property": "relaxed structure and formation energy", "method": {"name": "r²SCAN", "program": "dft", "known_error": "On compounds other than oxides and halides in our tests, it missed measured formation enthalpies by 0.06 eV per atom and volumes by 1.6% on average. Its competing phases and elements may have used any of our builds. Put on one zero, their energies agreed within 0.13 meV per atom in nine of ten, but about one magnetic run in fifty ended in another state."}, "notes": ["A learned potential took the relaxation's first steps, and DFT finished it. No distortion of lower symmetry was looked for, except any that an order of spins or orbitals brings, so the crystal may be unstable against one.", "The hull is built from a list of measured and predicted phases of these elements, in the same method. Most of those were relaxed by a learned potential and then loosely by DFT, which in a few left the potential's cell as it was.", "In our tests the cohesive energies of 22 transition metals missed by 0.4 eV per atom on average, and a compound carries its elements' errors in proportion.", "The states at the Fermi level are averaged over about 0.1 eV.", "A label such as Ag1 counts that element's sites, in the structure's order.", "The formation energy is relative to fcc Ag, black As (not its usual form) and trigonal Se.", "Our list of phases has no other structure of this formula, so none was compared.", "r²SCAN puts Cu's and Ag's filled d levels too high, so such a compound's gap is typically 0.6 to 1.1 eV too narrow, and can close."], "caution": "Some of these results are doubtful; see the notes after them.", "structure": {"cell": {"a": 13.379, "b": 6.366, "c": 8.858, "beta": 90.25}, "sites": [["Ag", "4a", 0, 0.1297, 0], ["Ag", "4a", 0.1058, 0.1299, 0.2764], ["Ag", "4a", 0.1257, 0.3259, 0.7228], ["Ag", "4a", 0.2747, 0.3151, 0.1234], ["As", "4a", 0.4013, 0.1652, 0.7208], ["Se", "4a", 0.0201, 0.4579, 0.4055], ["Se", "4a", 0.1889, 0.0398, 0.5398], ["Se", "4a", 0.3394, 0.4693, 0.8539]], "relaxed_in": "r²SCAN", "before_relaxation": {"source": "a calculated one from the Alexandria database", "space_group": "Cc", "cell": {"a": 13.261, "b": 6.87, "c": 8.675, "beta": 99.48}, "sites": [["Ag", "4a", 0, 0.1164, 0], ["Ag", "4a", 0.1062, 0.1551, 0.3144], ["Ag", "4a", 0.1111, 0.2984, 0.7618], ["Ag", "4a", 0.2448, 0.3399, 0.1096], ["As", "4a", 0.4037, 0.1979, 0.7131], ["Se", "4a", 0.016, 0.4731, 0.4263], ["Se", "4a", 0.1946, 0.0349, 0.6017], ["Se", "4a", 0.3291, 0.4548, 0.8557]]}}, "values": {"formation_energy_eV_per_atom": -0.049, "energy_above_hull_meV_per_atom": 90, "cohesive_energy_eV_per_atom": 2.79, "band_gap_eV": 0.0, "states_at_fermi_level_per_eV_per_atom": 0.18, "unenhanced_sommerfeld_coefficient_mJ_per_K2_per_mol_of_atoms": 0.42, "density_g_per_cm3": 6.54, "volume_Å3_per_atom": 23.58, "magnetic_order": "none", "dimensions_of_bonding": 3, "is_polar": true, "nearest_neighbours_Å": {"As–Se": 2.41, "Ag–Se": 2.56, "Ag–As": 2.7}, "neighbours": {"Ag1": "1 As at 2.70 Å, 3 Se (1 at 2.70 and 2 at 2.77 Å) and 3 Ag (1 at 2.82, 1 at 2.95 and 1 at 3.23 Å) [AgAsSe₃, with angles of 79 to 130°]", "Ag2": "3 Se (1 at 2.61 and 2 at 2.64 Å), 4 Ag (1 at 2.82, 1 at 2.89 and 2 at 2.95 Å) and 1 As at 3.07 Å", "Ag3": "4 Se (2 at 2.56 to 2.58 and 2 at 3.21 to 3.25 Å, the nearest two 164° apart) and 3 Ag (1 at 2.95, 1 at 3.16 and 1 at 3.23 Å) [AgSe₄, with angles of 77 to 164°; 1 more Se at 3.74 Å]", "Ag4": "3 Se (1 at 2.61, 1 at 2.64 and 1 at 2.73 Å) and 2 Ag at 2.89 and 3.16 Å [AgSe₃, flat, with angles of 102, 113 and 144°]", "As": "2 Se at 2.41 Å (99° apart) and 2 Ag at 2.70 and 3.07 Å", "Se1 and Se3": "1 As at 2.41 Å and 4 Ag (3 at 2.56 to 2.77 and 1 at 3.21 to 3.25 Å)", "Se2": "5 Ag at 2.58 to 2.77 Å"}, "lowest_mixture_of_other_formulas": [{"formula": "Ag3AsSe3", "space_group": "Pnma", "share_of_atoms": 0.583, "formation_energy_eV_per_atom": -0.153}, {"formula": "Ag2Se", "space_group": "P2_12_12_1", "share_of_atoms": 0.375, "formation_energy_eV_per_atom": -0.132, "structure_is_from": "the Materials Project"}, {"formula": "As", "share_of_atoms": 0.042}], "energy_above_that_mixture_meV_per_atom": 90}, "notes_on_the_results": {"notes": ["The crystal's relaxation moved far from the starting structure.", "Through their 3 Se, Ag1 and Ag4 each share corners with 10 Ag (Ag–Se–Ag 63 to 170°). Through its 3 Se, Ag2 shares an edge with 1 Ag, and corners with 9 Ag (Ag–Se–Ag 63 to 157°). Through its 4 Se, Ag3 shares an edge with 1 Ag, and corners with 11 Ag (Ag–Se–Ag 65 to 170°). That count leaves out As.", "No lower state came from starting with parallel or opposed spins.", "It has no gap, as the valence and conduction bands overlap, by at least 0.36 eV."]}, "run_times": {"relaxation_and_ground_state": ["The learned potential PET-MAD, first guess at the structure, which DFT may not use (16 atoms): 19 s on 4 vCPUs (AMD EPYC).", "r²SCAN single point (16 atoms, 30 k-points, spin-polarised): 57 s on 4 vCPUs (AMD EPYC).", "r²SCAN single point, 11 runs: from 14 s (16 atoms, 96 k-points, light settings) to 1.8 min (32 atoms, 72 k-points, spin-polarised, light settings) on 16 vCPUs (AMD EPYC), summing to 7.7 min.", "r²SCAN relaxation, 2 runs (16 atoms, 120 k-points): 15 s (2 steps) and 1.7 min (14 steps) on 16 vCPUs (AMD EPYC).", "r²SCAN single point with band energies, 2 runs (16 atoms, 144 k-points): 21 s (bands at 26 k-points) and 38 s (bands at 164 k-points) on 16 vCPUs (AMD EPYC).", "Together these used 2.9 vCPU-hours."]}}